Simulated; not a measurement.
{"formula": "Rb2AcPuTe4", "space_group": "P2/m", "property": "altermagnetism and spin splitting", "method": {"name": "r²SCAN+rVV10", "program": "dft", "known_error": "Its classing of a given order agreed with a second analysis for all 137 antiferromagnets in our tests, so it is as sure as the calculated order and structure."}, "notes": ["The values leave out spin–orbit coupling.", "The remaining notes are on the crystal's structure and ground state.", "A partly filled 5f shell has several states in r²SCAN, and a calculation can end in one that is up to 0.1 eV per atom above the lowest, with another gap and another ranking of the magnetic orders.", "The moments on plutonium are the spins alone, without the orbital moment, which opposes the spin and is usually as large or larger. The real moments on plutonium, and their order, may be quite different, or they may vanish. With five 5f electrons plutonium's real moment is about 1 μB at most, and with six it is zero, so a larger spin here doesn't mean a larger real moment.", "Spin–orbit coupling, which is left out, splits the 5f bands of plutonium, and may change the band gap markedly.", "With moments on an open 5f shell, the gap in r²SCAN+rVV10 was typically one to two thirds of HSE06's in our tests, both without spin–orbit coupling, which may narrow them.", "r²SCAN+rVV10 can choose the wrong magnetic order, or give one to a crystal that really has none."], "values": {"is_altermagnet": false, "largest_spin_moment_within_a_sphere_μB": 4.99}, "structure": {"cell": {"a": 8.169, "b": 4.759, "c": 8.845, "beta": 108.15}, "sites": [["Rb", "1a", 0, 0, 0], ["Rb", "1e", 0.5, 0.5, 0], ["Ac", "1f", 0, 0.5, 0.5], ["Pu", "1g", 0.5, 0, 0.5], ["Te", "2m", 0.2501, 0, 0.714], ["Te", "2n", 0.2771, 0.5, 0.2939]], "relaxed_in": "r²SCAN+rVV10", "starting_structure": "a calculated one from the Alexandria database"}, "ground_state": {"method": "r²SCAN+rVV10", "program": "dft", "energy_above_hull_meV_per_atom": 7, "magnetic_order": "antiferromagnetic"}, "notes_on_the_results": {"notes": ["In the calculated order, spins are opposed in all of the Pu–Pu pairs at 4.76 Å. The real crystal's pattern can be another.", "It isn't an altermagnet, since a translation takes one spin's atoms to the other's, which makes the two spins' bands the same at every k-point. None of the orders that were searched is one."]}}